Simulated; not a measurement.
{"formula": "C7H7BO3", "space_group": "Cc", "property": "relaxed structure and formation energy", "method": {"name": "r²SCAN+rVV10", "program": "dft", "known_error": "On molecular and organic crystals with hydrogen in our tests, none with a Hubbard U, it put 14 formation energies 0.1 eV per atom below their measured enthalpies, and made volumes 5% too small, on average. Its competing phases and elements may have used any of our builds. Put on one zero, their energies agreed within 0.13 meV per atom in nine of ten, but about one magnetic run in fifty ended in another state."}, "notes": ["The hull is built from a list of measured and predicted phases of these elements, in the same method. Most of those were relaxed by a learned potential and then loosely by DFT, which in a few left the potential's cell as it was.", "The formation energy leaves out zero-point energy, which matters with so much hydrogen.", "The cohesive energy is relative to free atoms, and not to free molecules.", "An organic compound can lie far above the hull and still keep, since its bonds change only over high barriers.", "The groups are judged by their atoms' distances, and leave out bonds to metals.", "A label such as C1 counts that element's sites, in the structure's order.", "The formation energy is relative to graphite, H₂ molecules, α-rhombohedral B and O₂ molecules.", "Our list of phases has no other structure of this formula, so none was compared.", "In a crystal of molecules, the gap in r²SCAN+rVV10 was typically 35 to 45% narrower than by G₀W₀ in our tests."], "structure": {"cell": {"a": 10.953, "b": 9.786, "c": 6.915, "beta": 118.67}, "sites": [["C", "4a", 0, 0.0034, 0], ["C", "4a", 0.0011, 0.1444, 0.9979], ["C", "4a", 0.2614, 0.3542, 0.4247], ["C", "4a", 0.2611, 0.4958, 0.4244], ["C", "4a", 0.3802, 0.1343, 0.4597], ["C", "4a", 0.3798, 0.4305, 0.9614], ["C", "4a", 0.3812, 0.2832, 0.4602], ["H", "4a", 0.0932, 0.0521, 0.5302], ["H", "4a", 0.0929, 0.2005, 0.0232], ["H", "4a", 0.1679, 0.4508, 0.8995], ["H", "4a", 0.1695, 0.2979, 0.3992], ["H", "4a", 0.1744, 0.2405, 0.7689], ["H", "4a", 0.2835, 0.0842, 0.4359], ["H", "4a", 0.4923, 0.1032, 0.0327], ["B", "4a", 0.3795, 0.2701, 0.9585], ["O", "4a", 0.0046, 0.2968, 0.5571], ["O", "4a", 0.2617, 0.1927, 0.8618], ["O", "4a", 0.4799, 0.0649, 0.4847]], "relaxed_in": "r²SCAN+rVV10", "before_relaxation": {"source": "a measured one from the Crystallography Open Database", "space_group": "Cc", "cell": {"a": 11.124, "b": 9.872, "c": 7.199, "beta": 119.07}, "sites": [["C", "4a", 0, 0.0029, 0], ["C", "4a", 0.0013, 0.1439, 0.9994], ["C", "4a", 0.2649, 0.355, 0.4298], ["C", "4a", 0.2645, 0.4963, 0.4291], ["C", "4a", 0.3823, 0.1356, 0.4642], ["C", "4a", 0.3816, 0.4305, 0.9636], ["C", "4a", 0.3831, 0.2849, 0.4638], ["H", "4a", 0.0805, 0.0453, 0.5255], ["H", "4a", 0.0818, 0.1915, 0.0229], ["H", "4a", 0.1838, 0.4564, 0.905], ["H", "4a", 0.1852, 0.3066, 0.4072], ["H", "4a", 0.1905, 0.235, 0.7921], ["H", "4a", 0.3014, 0.0904, 0.4438], ["H", "4a", 0.4945, 0.118, 0.0471], ["B", "4a", 0.381, 0.2712, 0.9602], ["O", "4a", 0.0049, 0.295, 0.5578], ["O", "4a", 0.2647, 0.1943, 0.865], ["O", "4a", 0.4807, 0.0671, 0.4895]]}}, "values": {"formation_energy_eV_per_atom": -0.498, "energy_above_hull_meV_per_atom": 208, "cohesive_energy_eV_per_atom": 5.23, "band_gap_eV": 2.93, "gap_is_direct": false, "least_direct_gap_eV": 2.96, "density_g_per_cm3": 1.53, "volume_Å3_per_atom": 9.03, "magnetic_order": "none", "covalent_groups_of_non_metals_per_formula_unit": {"C7H7BO3": 1}, "dimensions_of_bonding": 0, "is_polar": true, "nearest_neighbours_Å": {"H–O": 0.98, "C–H": 1.08, "C–O": 1.23, "B–O": 1.36, "C–C": 1.38}, "neighbours": {"C1, C2, C3 and C4": "1 H at 1.08 to 1.09 Å and 2 C at 1.38 to 1.41 Å (C–C–C 120 to 121°)", "C5": "1 H at 1.11 Å, 1 O at 1.23 Å and 1 C at 1.46 Å (O–C–C 123°)", "C6": "2 C at 1.40 and 1.41 Å (118° apart) and 1 B at 1.57 Å", "C7": "3 C (2 at 1.40 and 1 at 1.46 Å)", "H1, H2, H3, H4 and H6": "1 C at 1.08 to 1.11 Å", "H5": "1 O at 0.98 Å, facing 1 O at 1.81 Å (O–H···O 167°)", "H7": "1 O at 0.99 Å, facing 1 O at 1.67 Å (O–H···O 176°)", "B": "2 O at 1.36 and 1.37 Å (118° apart) and 1 C at 1.57 Å", "O1 and O2": "1 H at 0.98 to 0.99 Å and 1 B at 1.36 to 1.37 Å", "O3": "1 C at 1.23 Å"}, "lowest_mixture_of_other_formulas": [{"formula": "H3BO3", "space_group": "P3_2", "share_of_atoms": 0.389, "formation_energy_eV_per_atom": -1.633, "structure_is_from": "the Materials Project"}, {"formula": "C", "share_of_atoms": 0.333}, {"formula": "CH4", "space_group": "I-43m", "share_of_atoms": 0.278, "formation_energy_eV_per_atom": -0.258, "structure_is_from": "the Materials Project"}], "energy_above_that_mixture_meV_per_atom": 208}, "measured": ["Measured at 120 K: a = 11.124 Å, b = 9.872 Å, c = 7.199 Å and β = 119.07° (Fronczek et al., Acta Crystallographica C, 2001; COD 2012367). The relaxed volume is 5.9% smaller. In the measured cell, the relaxed fractional coordinates put every atom but H within 0.03 Å of its measured place, and every H within 0.18 Å. A measured place of H is often rough, above all where it was found with X-rays, which hardly see H and put it too near the atom that it is bonded to.", "Measured: volume 9.60 Å³/atom (120 K, diffraction)."], "notes_on_the_results": {"notes": ["DFT reaches this structure both by itself and after a learned potential has taken the relaxation's first steps. No distortion of lower symmetry was looked for, except any that an order of spins or orbitals brings, so the crystal may be unstable against one.", "Its volume ends 6% smaller than in the measured structure from which it began. The calculation leaves out thermal and zero-point expansion.", "The strongest bonds, judged by their lengths, form separate C₇H₇BO₃ groups, and the shortest contact between those is H–O at 1.67 Å. Between atoms other than H it is O–O at 2.66 Å.", "No moments survive from a start with parallel spins.", "The band gap is indirect, from a point near k = (0.79, 0, 0.22) to the zone-boundary point k = (0, 1, 0). At their nearest, the two edges' k-points lie 0.20 Å⁻¹ apart. The least direct gap lies at a point near k = (1.09, 0, −0.14). Here k is in the reciprocal axes of the conventional cell."]}, "run_times": {"relaxation_and_ground_state": ["The learned potential PET-MAD, first guess at the structure, which DFT may not use (36 atoms): 34 s on 4 vCPUs (AMD EPYC).", "r²SCAN+rVV10 single point, 2 runs (36 atoms, spin-polarised): 7 s (24 k-points) and 10 s (32 k-points) on 16 vCPUs (AMD EPYC).", "r²SCAN+rVV10 relaxation, 5 runs (36 atoms): from 10 s (36 k-points, 2 steps) to 26 s (120 k-points, 2 steps) on 16 vCPUs (AMD EPYC), summing to 89 s.", "r²SCAN+rVV10 single point with band energies, 3 runs (36 atoms, 36 k-points): from 7 s (bands at 27 k-points) to 17 s (bands at 89 k-points) on 16 vCPUs (AMD EPYC), summing to 35 s.", "Together these used 40 vCPU-minutes."]}}